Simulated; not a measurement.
{"formula": "In2SnSe", "space_group": "I-42d", "property": "lattice thermal conductivity", "of": {"temperature_K": 300}, "method": {"name": "the phonons' Boltzmann equation with three-phonon, four-phonon and isotope scattering but none by electrons, and wave-like tunnelling between branches, on forces from r²SCAN+rVV10", "program": "The DFT code, phono3py 4.13 and FourPhonon 1.3, with our own scripts for the force constants", "known_error": "In our test of r²SCAN near 300 K on 44 crystals that are bonded in three dimensions, it lay typically 13% above single crystals' measured values and 50% above polycrystals', and one in ten was off by a factor of 2. None of those was a metal or a magnet, or held hydrogen."}, "notes": ["The crystal is taken as perfectly ordered, and any mixing of its elements on one kind of site, as in a solid solution, would usually lower the conductivity, and greatly if their masses differ widely.", "The conductivity is a mean over directions, for the perfect lattice as it is at 0 K, whether or not that survives to this temperature.", "The force constants were fitted to the forces in 140 randomly displaced supercells, without the long-range forces of Born charges, which need a gap.", "The strongest bonds set the cubic forces' share, which says little of a loosely held atom.", "The carriers' medians are weighted by the heat that each mode carries, and that of the free path needn't be the product of the other two. These medians follow whichever modes still carry the heat, so more scattering can raise them.", "Branches are counted from the lowest at each wavevector.", "The phonons' mesh has 1,210 wavevectors, and a listed mode's share of the heat is that of all its equivalent wavevectors together. The modes nearest Γ also stand for the longer waves that the mesh misses, so their shares, and those of the lowest frequencies, depend on the mesh. The four-phonon rates are sampled at random, so the lifetime and share of a mode that is scattered mostly that way can be far off.", "Tunnelling between branches is in the conductivity, and is left out of the shares of the heat and of the medians.", "The grains' walls are taken to scatter every phonon. The values by axis within one grain have the bulk crystal's tunnelling.", "The heat capacity and the diffusivity too are the vibrations' alone.", "The supercells' electrons are smeared by 0.2 eV, which weakens any anomaly that comes from the Fermi surface.", "Wavevectors q are in the reciprocal axes of the conventional cell.", "The values leave out spin–orbit coupling."], "caution": "The crystal's structure or ground state is in some doubt; see the notes after the results.", "values": {"conductivity_W_per_m_K": 3.9, "conductivity_by_axis_W_per_m_K": {"a": 4.0, "b": 4.0, "c": 3.7}, "isotopically_pure_conductivity_W_per_m_K": 3.9, "conductivity_in_100_nm_grains_W_per_m_K": 2.1, "conductivity_by_axis_within_one_100_nm_grain_W_per_m_K": {"a": 2.1, "b": 2.1, "c": 1.9}, "frequency_below_which_heat_is_carried_in_100_nm_grains_cm-1": {"50%": 36, "90%": 90}, "percent_of_heat_by_the_lowest_three_branches_in_100_nm_grains": 53, "lattice_thermal_diffusivity_mm2_per_s": 3.2, "isochoric_heat_capacity_MJ_per_m3_K": 1.23, "heat_carriers": {"median_free_path_nm": 97, "median_speed_km_per_s": 1.7, "median_lifetime_ps": 58, "percent_of_heat_capacity_that_carries_half_the_heat": 0.89}, "frequency_below_which_heat_is_carried_cm-1": {"50%": 25, "90%": 71}, "percent_of_heat_by_frequency_cm-1": {"0 to 10": 6, "10 to 20": 30, "20 to 30": 24, "30 to 40": 14, "40 to 50": 7, "50 to 60": 5, "60 to 70": 4, "70 to 80": 3, "80 to 90": 2, "90 to 100": 1, "over 100": 4}, "percent_of_heat_by_branch": {"1": 27, "2": 26, "3": 20, "4": 2, "5": 2, "6": 3, "7 to 24": 20}, "modes_that_carry_the_most_heat": [{"branch": 3, "at": "q = (1/11, 0, 0)", "equivalent_wavevectors": 4, "frequency_cm-1": 15, "speed_km_per_s": 3.2, "lifetime_ps": 200, "percent_of_heat": 4.9}, {"branch": 3, "at": "q = (1/11, 0, 1/5)", "equivalent_wavevectors": 8, "frequency_cm-1": 25, "speed_km_per_s": 3.4, "lifetime_ps": 71, "percent_of_heat": 3.6}, {"branch": 3, "at": "q = (1/11, 1/11, 0)", "equivalent_wavevectors": 4, "frequency_cm-1": 24, "speed_km_per_s": 3.5, "lifetime_ps": 140, "percent_of_heat": 3.5}, {"branch": 2, "at": "q = (1/11, 0, 0)", "equivalent_wavevectors": 4, "frequency_cm-1": 10, "speed_km_per_s": 2.0, "lifetime_ps": 340, "percent_of_heat": 3.2}, {"branch": 2, "at": "q = (1/11, 0, 1/5)", "equivalent_wavevectors": 8, "frequency_cm-1": 14, "speed_km_per_s": 2.0, "lifetime_ps": 160, "percent_of_heat": 2.8}, {"branch": 3, "at": "q = (0, 0, 1/5)", "equivalent_wavevectors": 2, "frequency_cm-1": 17, "speed_km_per_s": 3.3, "lifetime_ps": 180, "percent_of_heat": 2.6}, {"branch": 1, "at": "q = (1/11, 0, 0)", "equivalent_wavevectors": 4, "frequency_cm-1": 9, "speed_km_per_s": 2.0, "lifetime_ps": 260, "percent_of_heat": 2.5}, {"branch": 1, "at": "q = (1/11, 0, 1/5)", "equivalent_wavevectors": 8, "frequency_cm-1": 9, "speed_km_per_s": 1.4, "lifetime_ps": 310, "percent_of_heat": 2.5}], "heat_capacity_weighted_anharmonic_linewidth_percent_of_frequency": 2.1, "cubic_forces_at_classical_thermal_displacements_percent_of_harmonic": 21, "four_phonon_percent_of_heat_carrying_phonons_scattering": 20, "tunnelling_percent_of_conductivity": 3}, "structure": {"cell": {"a": 6.34, "c": 12.959}, "sites": [["In", "8d", 0.2526, 0.25, 0.125], ["Sn", "4a", 0, 0, 0], ["Se", "4b", 0, 0, 0.5]], "relaxed_in": "r²SCAN+rVV10", "starting_structure": "a calculated one from the Alexandria database"}, "ground_state": {"method": "r²SCAN+rVV10", "program": "dft", "energy_above_hull_meV_per_atom": 54, "magnetic_order": "none"}, "notes_on_the_results": {"notes": ["In r²SCAN+rVV10 the crystal has no gap, or one of under 0.1 eV. Heat that electrons carry, which is most of a good metal's, is left out, and so is their scattering of phonons. In our test, InAs, InSb and black phosphorus, whose calculated gaps are under 0.1 eV, came within 13% of their measured conductivities. Cu, TiC and θ-TaN came within 15% of the lattice's part in published calculations that have that scattering, but W was 4 times as high. Al was about 2 to 3.5 times as high as published even without it. TiN, HfN, TaC and NbC, which were checked for their high values, were 4 to 9 times as high as published lattice parts.", "The conductivity would be 29% higher without four-phonon scattering, and 1% lower in the relaxation-time approximation.", "Our own correction for the longest sound waves, which phono3py's mesh samples poorly, gives 13% of the conductivity.", "Tunnelling isn't calculated again for the mean values without four-phonon scattering, with one isotope of each element and in grains, but is held at 0.11 W/(m K).", "By the fitted force constants, the lowest optical mode at Γ is 37 cm⁻¹, moving the atoms mostly perpendicular to c, with 60% of its kinetic energy on In and 31% on Sn; and the lowest mode of the waves that double the cell, at q = (1/2, 1/2, 0), is 28 cm⁻¹, moving the atoms mostly perpendicular to c, with 57% of its kinetic energy on In, 27% on Sn and 16% on Se. Under 40 cm⁻¹ the fit can be off by tens of cm⁻¹, and can hide a weak instability.", "A separate calculation of its harmonic spectrum, by frozen waves, found no imaginary mode at its own wavevectors.", "The remaining notes are on the crystal's structure and ground state.", "The ground state's bands, in r²SCAN+rVV10, touch or overlap only slightly, and that functional can close a real gap."]}, "run_times": {"this_property": ["Drawing of randomly displaced supercells: 1 s on 4 vCPUs (Intel Xeon).", "r²SCAN+rVV10 single point, 74 runs: from 22 s (24 atoms, 16 k-points) to 9.2 min (40 atoms, 32 k-points) on 4 vCPUs, summing to 96 min.", "r²SCAN+rVV10 single point, 59 runs: from 12 s (32 atoms, 12 k-points) to 2.3 min (40 atoms, 60 k-points) on 16 vCPUs, summing to 30 min.", "r²SCAN+rVV10 single point, 11 runs: from 3 s (40 atoms, 12 k-points) to 4 s (40 atoms, 32 k-points) on one H100 GPU, summing to 40 s.", "phono3py and FourPhonon, phonon Boltzmann transport with three-phonon scattering and randomly sampled four-phonon processes, after a fit of force constants to given forces (8 atoms, 1,210 three-phonon q-points): 3.2 min on 16 vCPUs (AMD EPYC).", "Together these used 15 vCPU-hours and 40 s of an H100."]}}